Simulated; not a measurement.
{"formula": "Ba3CdTc2O9", "space_group": "P-3m1", "property": "Bader charges", "method": {"name": "r²SCAN, with Bader's analysis of the density", "program": "our DFT code", "known_error": "In our tests on over 100 crystals, our DFT code's and VASP's mean charges of an element differed by 0.01 e in the median, and by about 0.3 e at most, in perchlorates, where our DFT code's match a calculation with all the electrons."}, "notes": ["Sites are numbered by element in the order of the structure's list, and are given only where an element's atoms differ by 0.05 e or more.", "A range is over the atoms of one site, which the magnetic order or its distortion makes unlike.", "A Bader charge is not an oxidation state: in a salt it's usually smaller, and in an alloy it also counts how the atoms share the space.", "Our own script averages the atoms' charges, and gives any maximum of the density on a bond between two like atoms of a non-metal or metalloid to those atoms.", "The remaining notes are on the crystal's structure and ground state.", "r²SCAN can choose the wrong magnetic order, or give one to a crystal that really has none."], "caution": "The crystal's structure or ground state is in some doubt; see the notes after the results.", "values": {"mean_charges_e": {"Ba": 1.6, "Cd": 1.37, "Tc": 2.29, "O": -1.2}, "charges_of_unlike_sites_e": {"O1": {"from": -1.23, "to": -1.15}, "O2": -1.19}, "mean_basin_volumes_Å3": {"Ba": 21.8, "Cd": 12.7, "Tc": 9.6, "O": 12.4}}, "structure": {"cell": {"a": 5.804, "c": 7.158}, "sites": [["Ba", "1a", 0, 0, 0], ["Ba", "2d", "1/3", "2/3", 0.3376], ["Cd", "1b", 0, 0, 0.5], ["Tc", "2d", "1/3", "2/3", 0.8403], ["O", "3e", 0.5, 0, 0], ["O", "6i", 0.1782, 0.8218, 0.6875]], "relaxed_in": "r²SCAN", "starting_structure": "a calculated one from the Alexandria database"}, "ground_state": {"method": "r²SCAN", "program": "our DFT code", "energy_above_hull_meV_per_atom": 0, "magnetic_order": "antiferromagnetic", "kind_of_order_is_decided_in_this_method": false}, "notes_on_the_results": {"notes": ["The remaining notes are on the crystal's structure and ground state.", "The magnetic order is in doubt, since the runs that ranked the orders may have filled the orbitals differently.", "In its magnetic order, a distortion strains the crystal by up to 1.5% and shifts atoms by up to 0.02 Å, which is averaged out in the structure that is given.", "Without a U, the gap in r²SCAN of a compound with moments on an open d shell can be several times too narrow."]}, "run_times": {"this_property": ["Our DFT code, r²SCAN single point with Bader charges (30 atoms, 144 k-points, spin-polarised): 70 s on 16 vCPUs (Intel Xeon)."]}}